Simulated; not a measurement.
{"formula": "Zr3Si2", "space_group": "P4/mbm", "property": "electric field gradients and quadrupole couplings", "method": {"name": "r²SCAN", "program": "dft", "known_error": "In our tests on 74 crystals, 83 quadrupole couplings of various elements lay typically 10% from the measured ones, and within 25% four times in five, though small ones can be far off."}, "notes": ["The gradients are for atoms at rest. Vzz is the tensor's principal value of largest size. A coupling is the size of eQVzz/h, for the isotope's tabulated quadrupole moment Q (Stone, IAEA, INDC(NDS)-0833, 2021). A site's number counts its element's sites in the structure's order."], "caution": "Some of these results are doubtful; see the notes after them.", "values": {"sites": {"Zr1": {"Vzz_1e21_V_per_m2": 3.27, "asymmetry": 0.0, "Vzz_axis": "along c", "isotope": "91Zr", "quadrupole_coupling_size_MHz": 13.9, "highest_NQR_line_MHz": 4.18}, "Zr2": {"Vzz_1e21_V_per_m2": 1.06, "asymmetry": 0.5, "Vzz_axis": "at right angles to c", "isotope": "91Zr", "quadrupole_coupling_size_MHz": 4.51, "highest_NQR_line_MHz": 1.3}, "Si": {"Vzz_1e21_V_per_m2": 1.93, "asymmetry": 0.56}}}, "structure": {"cell": {"a": 7.106, "c": 3.707}, "sites": [["Zr", "2a", 0, 0, 0], ["Zr", "4h", 0.1739, 0.6739, 0.5], ["Si", "4g", 0.3781, 0.8781, 0]], "relaxed_in": "r²SCAN", "starting_structure": "a calculated one from the Materials Project"}, "ground_state": {"method": "r²SCAN", "program": "dft", "energy_above_hull_meV_per_atom": 0, "magnetic_order": "none"}, "notes_on_the_results": {"notes": ["At Si, a coarser mesh of k-points may change the gradient by up to a quarter, or by 0.04 × 10²¹ V/m² where it is small."]}, "run_times": {"this_property": ["r²SCAN single point with electric field gradients (10 atoms, 2,106 k-points): 9 s on 16 vCPUs (AMD EPYC).", "r²SCAN single point with electric field gradients (10 atoms, 980 k-points): 11 s on 4 vCPUs (AMD EPYC).", "Together these used 3.1 vCPU-minutes."]}}